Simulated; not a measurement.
{"formula": "MnPtGeO6", "space_group": "P-31c", "property": "band gap", "method": {"name": "HSE06, without phonons or spin–orbit coupling, but for the values that name the coupling", "program": "dft", "known_error": "In our tests on 44 magnetic insulators of 3d metals, HSE06 missed the measured gap, mostly an edge of absorption, by 0.7 eV on average, and was usually too wide."}, "notes": ["The least direct gap is taken within one spin.", "HSE06's band edges were sought on its k-mesh, at points where the ground state's bands lie at or near their edges, and where its own levels pointed to a narrower gap. So a place that symmetry doesn't fix is usually taken from those bands, and is only rough.", "HSE06 can hold up moments and open a false gap in a compound that is really a metal, as many with one d electron or a mixed valence are.", "That is with the moments along c, and is only an estimate, since a magnet's band edges may be other states in the two methods.", "Coordinates of k are in the reciprocal axes of the conventional cell.", "The remaining notes are on the crystal's structure and ground state.", "r²SCAN+U can choose the wrong magnetic order, or give one to a crystal that really has none."], "caution": "The crystal's structure or ground state is in some doubt; see the notes after the results.", "values": {"band_gap_eV": 1.23, "gap_type": "indirect", "valence_top_at": "near k = (0.6, −0.3, 0.29)", "conduction_bottom_at": "near k = (0.34, 0.25, 0.47)", "least_direct_gap_eV": 1.29, "least_direct_gap_at": "near k = (0.58, −0.26, 0.5)", "band_gap_with_spin_orbit_eV": 1.24, "sizes_of_the_largest_moments_within_atomic_spheres_μB": {"Mn": 2.71}}, "structure": {"cell": {"a": 4.908, "c": 8.363}, "sites": [["Mn", "2b", 0, 0, 0], ["Pt", "2c", "1/3", "2/3", 0.25], ["Ge", "2d", "2/3", "1/3", 0.25], ["O", "12i", 0.0167, 0.3438, 0.6247]], "relaxed_in": "r²SCAN+U (U = 1.7 eV on Mn)", "starting_structure": "a calculated one from the Alexandria database"}, "ground_state": {"method": "r²SCAN+U", "program": "dft", "energy_above_hull_meV_per_atom": 117, "band_gap_eV": 0.06, "band_gap_with_spin_orbit_eV": 0.08, "magnetic_order": "ferromagnetic", "kind_of_order_is_decided_in_this_method": false}, "notes_on_the_results": {"notes": ["At their nearest, the two edges' k-points lie 0.20 Å⁻¹ apart.", "Both edges belong to the majority spin.", "The gap with spin–orbit coupling is HSE06's, plus the 0.01 eV that the coupling adds to the gap in r²SCAN+U on this structure.", "The coupling changes the ground state's gap by at most a third, and on average narrows its direct gaps by under a third of the least one, so the bands are taken not to be inverted by it.", "The remaining notes are on the crystal's structure and ground state.", "The magnetic order is undecided, since the lowest states are too close to rank with confidence.", "The gap depends on the order: in r²SCAN+U and on the same k-points, another state, with opposed spins and no net moment, has a gap of 0.38 eV."]}, "run_times": {"this_property": ["HSE06 single point with band energies, 4 runs (18 atoms, 48 k-points, spin-polarised): from 51 s (bands at 4 k-points) to 66 s (bands at 11 k-points) on 16 vCPUs (AMD EPYC), summing to 4.1 min."]}}